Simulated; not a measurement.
{"formula": "RbVSe2", "space_group": "Fddd", "property": "phonon spectrum", "method": {"name": "harmonic phonons by finite displacements in r²SCAN+rVV10", "program": "The DFT code for the forces and phonopy 4.13 for the interpolation, with our own scripts for the force constants and sums", "known_error": "In our tests of r²SCAN on magnetic insulators, mostly with a U, the highest optical frequency at Γ, without any longitudinal shift, was typically 1% from the measured one and at worst 35% (17 crystals), and the entropy, which lacks the spins' part, up to 22% too low (4)."}, "notes": ["The force constants are from frozen waves at 8 distinct wavevectors, on a superlattice that is at least 11 Å across.", "Its magnetic state has less symmetry than its space group, as has any distortion that comes with it, which can split modes, and where it makes two kinds of one named point, the softer is listed.", "The LO–TO splitting is from Born charges and ε∞ found by perturbation theory with PBEsol+U, on the crystal as relaxed in PBEsol+U, with a U of 2.4 eV on V, so the longitudinal modes and the highest frequency are less sure than the rest.", "The optical frequencies at Γ are without the shift of the longitudinal modes.", "The sums over the modes are given whether or not the crystal survives to each temperature, and leave out anharmonicity, thermal expansion and the spins' part.", "An instability between the calculated wavevectors could be missed, as could a weak one to a uniform strain.", "The Debye temperature is that of a Debye spectrum with the same mean frequency, and can lie far from the usual one, which rests on the sound waves.", "The dispersion's lines are in the reciprocal axes of the conventional cell, and run from Γ up to the wave that doubles the primitive cell. A point with * is interpolated, which is least sure for the lowest branches, and can make a real mode imaginary. At ζ = 0 the longitudinal modes have their shift for that direction. The moments make some equivalent directions unlike. Each line is only one of those, and its indices don't say which.", "Wavevectors q are in the reciprocal axes of the conventional cell. After ≡ comes the shortest equivalent one.", "The remaining notes are on the crystal's structure and ground state.", "Without a U, the gap in r²SCAN+rVV10 of a compound with moments on an open d shell can be several times too narrow.", "r²SCAN+rVV10 can choose the wrong magnetic order, or give one to a crystal that really has none."], "caution": "The crystal's structure or ground state is in some doubt; see the notes after the results.", "values": {"has_imaginary_modes": false, "highest_frequency_cm-1": 347, "optical_frequencies_at_gamma_cm-1": [24, 26, 40, 41, 56, 59, 60, 60, 64, 68, 68, 71, 71, 72, 74, 74, 78, 86, 86, 88, 94, 95, 96, 98, 99, 105, 110, 143, 146, 149, 150, 214, 217, 268, 269, 282, 283, 292, 293, 330, 334, 334, 339, 341, 344], "highest_longitudinal_frequency_at_gamma_cm-1": 347, "frequencies_at_zone_boundary_cm-1": {"q = (0, 0, 1)": [12, 12, 21, 21, 36, 36, 40, 40, 63, 63, 64, 64, 66, 66, 66, 66, 75, 75, 82, 82, 89, 89, 90, 90, 97, 97, 98, 98, 107, 107, 144, 144, 150, 150, 216, 216, 269, 269, 283, 283, 293, 293, 333, 333, 336, 336, 344, 344], "q = (0, 1, 0)": [29, 29, 37, 37, 45, 45, 47, 47, 55, 55, 58, 58, 63, 63, 68, 68, 76, 76, 81, 81, 86, 86, 89, 89, 95, 95, 97, 98, 106, 106, 146, 146, 151, 151, 214, 214, 269, 269, 283, 283, 293, 293, 329, 329, 344, 344, 346, 346], "q = (1, 0, 0) ≡ (0, 1, 1)": [31, 32, 33, 37, 40, 44, 50, 50, 56, 56, 59, 59, 62, 63, 67, 69, 77, 77, 78, 79, 85, 86, 89, 89, 94, 96, 96, 99, 105, 107, 146, 146, 151, 151, 214, 214, 268, 269, 282, 284, 293, 293, 328, 330, 343, 344, 344, 346], "q = (1/2, 1/2, 1/2)": [33, 42, 45, 46, 48, 49, 52, 55, 56, 56, 57, 62, 64, 66, 68, 69, 70, 71, 72, 74, 79, 81, 82, 86, 90, 91, 110, 111, 115, 115, 119, 119, 173, 173, 197, 199, 259, 259, 266, 266, 310, 310, 322, 327, 333, 334, 340, 342]}, "dispersion_cm-1": {"(ζ, 0, 0)": {"ζ = 0": [0, 0, 0, 24, 26, 40, 41, 56, 59, 60, 60, 64, 68, 68, 71, 72, 74, 74, 75, 78, 85, 86, 88, 94, 95, 96, 98, 99, 105, 110, 143, 146, 150, 158, 214, 217, 268, 269, 282, 283, 293, 301, 330, 334, 335, 339, 341, 344], "ζ = 1/2*": [32, 40, 45, 46, 50, 51, 52, 52, 57, 57, 59, 59, 62, 65, 66, 68, 71, 71, 75, 77, 79, 80, 81, 86, 89, 91, 110, 112, 114, 115, 119, 119, 171, 175, 197, 200, 259, 259, 266, 267, 308, 311, 322, 329, 332, 334, 339, 342], "ζ = 1": [31, 32, 33, 37, 40, 44, 50, 50, 56, 56, 59, 59, 62, 63, 67, 69, 77, 77, 78, 79, 85, 86, 89, 89, 94, 96, 96, 99, 105, 107, 146, 146, 151, 151, 214, 214, 268, 269, 282, 284, 293, 293, 328, 330, 343, 344, 344, 346]}, "(0, ζ, 0)": {"ζ = 0": [0, 0, 0, 24, 26, 40, 41, 56, 59, 60, 60, 64, 68, 68, 71, 72, 73, 74, 78, 85, 86, 88, 89, 94, 95, 96, 99, 99, 106, 110, 143, 146, 149, 150, 214, 217, 268, 269, 283, 284, 292, 293, 331, 334, 334, 339, 344, 346], "ζ = 1/2*": [15, 20, 30, 32, 35, 42, 43, 48, 58, 59, 61, 62, 64, 68, 68, 70, 72, 76, 81, 84, 86, 86, 88, 92, 96, 96, 97, 98, 105, 108, 144, 146, 150, 151, 214, 216, 268, 269, 283, 283, 293, 293, 330, 330, 340, 342, 345, 346], "ζ = 1": [29, 29, 37, 37, 45, 45, 47, 47, 55, 55, 58, 58, 63, 63, 68, 68, 76, 76, 81, 81, 86, 86, 89, 89, 95, 95, 97, 98, 106, 106, 146, 146, 151, 151, 214, 214, 269, 269, 283, 283, 293, 293, 329, 329, 344, 344, 346, 346]}, "(0, 0, ζ)": {"ζ = 0": [0, 0, 0, 24, 26, 40, 41, 56, 59, 60, 60, 64, 68, 68, 71, 71, 72, 74, 78, 82, 86, 88, 90, 94, 96, 96, 98, 99, 105, 110, 143, 146, 149, 150, 214, 217, 269, 269, 283, 283, 292, 293, 333, 334, 334, 339, 342, 344], "ζ = 1/2*": [7, 8, 18, 23, 24, 40, 41, 50, 60, 61, 62, 64, 67, 67, 68, 69, 74, 75, 81, 82, 87, 89, 90, 93, 96, 96, 98, 99, 106, 109, 143, 145, 149, 150, 215, 217, 269, 269, 283, 283, 293, 293, 333, 333, 335, 338, 343, 344], "ζ = 1": [12, 12, 21, 21, 36, 36, 40, 40, 63, 63, 64, 64, 66, 66, 66, 66, 75, 75, 82, 82, 89, 89, 90, 90, 97, 97, 98, 98, 107, 107, 144, 144, 150, 150, 216, 216, 269, 269, 283, 283, 293, 293, 333, 333, 336, 336, 344, 344]}}, "density_of_states": {"bin_width_cm-1": 20, "percent_of_modes": [1, 6, 15, 23, 11, 9, 2, 2, 3, 1, 3, 0, 1, 6, 3, 2, 8, 5]}, "mean_frequency_cm-1": 141, "mean_frequency_by_element_cm-1": {"Rb": 65, "V": 246, "Se": 127}, "debye_temperature_of_the_mean_frequency_K": 271, "widest_gap_cm-1": 42, "branch_groups": [{"branches": 34, "range_cm-1": [0, 175], "kinetic_energy_percent": {"Se": 55, "Rb": 35}}, {"branches": 2, "range_cm-1": [197, 217], "kinetic_energy_percent": {"Se": 98}}, {"branches": 4, "range_cm-1": [259, 284], "kinetic_energy_percent": {"V": 76, "Se": 24}}, {"branches": 2, "range_cm-1": [292, 311], "kinetic_energy_percent": {"V": 74, "Se": 26}}, {"branches": 6, "range_cm-1": [322, 347], "kinetic_energy_percent": {"V": 71, "Se": 29}}], "zero_point_energy_meV_per_atom": 26.3, "vibrational_free_energy_meV_per_atom": {"50 K": 25, "100 K": 17, "200 K": -10, "298 K": -48, "600 K": -209, "1000 K": -482}, "vibrational_entropy_J_per_K_mol_atoms": {"50 K": 8.6, "100 K": 18.9, "200 K": 32.9, "298 K": 42.0, "600 K": 58.9, "1000 K": 71.6}, "isochoric_heat_capacity_J_per_K_mol_atoms": {"50 K": 12.0, "100 K": 17.8, "200 K": 22.2, "298 K": 23.6, "600 K": 24.6, "1000 K": 24.8}, "isochoric_specific_heat_at_298_K_J_per_g_K": 0.32, "mean_on_site_force_constant_N_per_m": {"Rb": 22, "V": 215, "Se": 111}, "rms_displacement_along_one_axis_at_298_K_Å": {"Rb": 0.168, "V": 0.129, "Se": 0.148}, "rms_displacement_along_one_axis_at_0_K_Å": {"Rb": 0.058, "V": 0.048, "Se": 0.051}, "rms_displacement_by_axis_at_298_K_Å": {"Rb": {"a": 0.172, "b": 0.169, "c": 0.161}, "V": {"a": 0.108, "b": 0.136, "c": 0.139}, "Se": {"a": 0.131, "b": 0.159, "c": 0.152}}}, "structure": {"origin_choice": 2, "cell": {"a": 5.937, "b": 13.489, "c": 24.203}, "sites": [["Rb", "16g", 0.125, 0.125, 0.3023], ["V", "8a", 0.125, 0.125, 0.125], ["V", "8b", 0.125, 0.125, 0.625], ["Se", "32h", 0.1211, 0.2756, 0.429]], "relaxed_in": "r²SCAN+rVV10", "starting_structure": "a calculated one from the Materials Project"}, "ground_state": {"method": "r²SCAN+rVV10", "program": "dft", "energy_above_hull_meV_per_atom": 64, "magnetic_order": "antiferromagnetic"}, "notes_on_the_results": {"notes": ["The zone's boundary is listed only where a wave doubles the cell. The softest mode there has 57% of its kinetic energy on Se, 25% on Rb and 18% on V.", "The forces are those of its calculated antiferromagnetic order at 0 K.", "The remaining notes are on the crystal's structure and ground state.", "In its magnetic order, a distortion strains the crystal by up to 0.3% and shifts atoms by up to 0.09 Å, which is averaged out in the structure that is given."]}, "run_times": {"this_property": ["r²SCAN+rVV10 single point, 149 runs (spin-polarised): from 92 s (32 atoms, 72 k-points) to 6.8 min (64 atoms, 36 k-points) on 16 vCPUs (AMD EPYC), summing to 9.3 h.", "r²SCAN+rVV10 single point, 68 runs (64 atoms, 36 k-points, spin-polarised): 2.3 to 3.3 min each on 32 vCPUs (AMD EPYC), summing to 3.1 h.", "PBEsol+U single point, 4 runs (32 atoms, spin-polarised): from 12 s (12 k-points) to 39 s (48 k-points) on 16 vCPUs (AMD EPYC), summing to 1.7 min.", "PBEsol+U search for the lowest filling of the orbitals (32 atoms, 4 k-points, spin-polarised, light settings): 2.1 min on 16 vCPUs (AMD EPYC).", "PBEsol+U relaxation (32 atoms, 24 k-points, spin-polarised, 7 steps): 61 s on 16 vCPUs (AMD EPYC).", "PBEsol+U single point with band energies, 2 runs (32 atoms, 45 k-points, spin-polarised): 71 s (bands at 29 k-points) and 1.9 min (bands at 70 k-points) on 16 vCPUs (AMD EPYC).", "PBEsol+U DFPT permittivity and Born charges with their ground state (32 atoms, 30 k-points, further k-points of its own for the field's response, spin-polarised): 14 min on 16 vCPUs (AMD EPYC).", "phonopy, phonon spectrum and thermal properties from given force constants (16 atoms): 4 s on 4 vCPUs (AMD EPYC).", "phonopy, phonon density of states from given force constants (16 atoms): 2 s on 4 vCPUs (AMD EPYC).", "phonopy, phonon dispersion from given force constants (16 atoms): 2 s on 4 vCPUs (AMD EPYC).", "Together these used 252 vCPU-hours."]}}